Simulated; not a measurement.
{"film": "amorphous SiOₓ with x = 1.5", "guest": "W", "method": "Plane-wave PAW DFT in our DFT code, at Γ, in fixed periodic cells with one added atom of the guest. Many starts were proposed by a learned potential, and r²SCAN found every structure here, with a cutoff of 330 eV, coarse grids and a held total spin. Energies are single points at those structures, with a free spin and the program's search for lower electronic states, in r²SCAN, r²SCAN+rVV10 and PBEsol at 570 eV, and in HSE06 and DD-PBE0 at 510 eV. (The cutoffs are smooth, and the program's warnings quote their upper ends, 10% higher.) Another method may prefer another site, spin or path than r²SCAN's. DD-PBE0 is PBE0 with 1/ε∞ of exact exchange, here 0.39. A full shell with a wide gap was tested for a magnetic state only in r²SCAN. There is no spin–orbit coupling, and no thermal or zero-point term. A cell's highest filled and lowest empty Kohn–Sham levels are given where they lie at the guest, shifted for its images, which can put them outside the gap.", "cells": "The film is modelled by 5 periodic cells, with no surface, which were chosen from 12 for a low energy and a wide gap. Each was built from chosen groups, with no dangling bond, by Wooten, Winer and Weaire's bond switching on our own rough springs, at a chosen 2.2 g/cm³, so its chemistry is assumed, and a deposited film has more defects. The learned potential PET-MAD-S 1.6 then relaxed each, with or without a brief anneal, and kept whichever of 60 or more local disturbances lowered it, and r²SCAN+rVV10 relaxed it to zero stress. This record uses 2 of them.", "check_against_measurements": "We found no measured energy of solution or charge level to check these against. Ten ions' bonds in silica, two silicate glasses and As₂Se₃ were a mean of 3.7% from those in X-ray absorption, and mostly too long, which missed our mark of 3%. The measured ions have compensating charges nearby, which these lack, and six are in a glass of another composition.", "known_errors": "Cells scatter by a median 0.14 eV, and in 10 trials another seed's first search moved the stablest energy by a mean of 0.15 eV (each about 6% of a typical one), and at worst by 0.65 eV. In cells four times as large, 9 energies at charge +1 moved by a mean of 0.02 eV (about 1%), 16 at +2 by 0.10 eV (2%), and 10 at higher charges by 0.25 eV (5%), and at worst by 0.53 eV. About a tenth of charged sites have a potential that is centred away from the guest, and can be further off. VASP's r²SCAN, at the same structures, differed from 21 energies of solution by a mean of 0.04 eV (1.5%). A search twice as hard found a site over 0.1 eV lower for 16 of 81 charges, and ended that much higher for 3. Real films have rarer and deeper sites, and other defects, than a few small cells do, and their density may differ.", "film_alone": {"atoms_in_a_cell": {"Si": 44, "O": 66}, "density_g_per_cm3": 2.22, "r²SCAN_permittivity_at_Γ_as_a_median_of_three_cells": {"static": 4.45, "optical": 2.58}, "gap_at_Γ_eV": {"r²SCAN": 3.25, "r²SCAN+rVV10": 3.2, "PBEsol": 2.83, "HSE06": 4.02, "DD-PBE0": 5.84}}, "definitions": "An energy of solution is that of moving one atom from its own crystal (bcc W, relaxed in each semilocal method on a dense mesh), or from the vacuum, to the lowest site found in a cell. Any electrons go to or from the middle of that method's gap. A real contact sets another Fermi level, and each eV higher adds the charge × 1 eV, so a negative energy needn't mean that the metal dissolves. A charge is the whole cell's, and needn't be the guest's oxidation state. Its images are corrected by Kumagai and Oba's scheme. Charges from 0 to +3 were tried. A learned potential relaxed over 100 starts in a cell, in its voids and its bonds, and at each charge r²SCAN relaxed the lowest few and some others. The guest replaces no atom, so a slow reaction with the film could end lower. A charge has values only if r²SCAN leaves no loose electron, hole or spin in the film in at least half of the cells, though the film's own bonds may take up or give a pair of electrons. A level under 0 or over the gap lies in a band. Two of the film's atoms count as bonded up to 0.33 Å over their covalent radii's sum, unless both are Si, Ge, B or P and they share two or more N, O or C neighbours. A bond is listed as broken or made only if their distance also changes by over 0.5 Å, and a metal's contacts with metals, Si or Ge aren't listed.", "stablest_charge_at_mid-gap": {"r²SCAN": "0", "r²SCAN+rVV10": "0", "PBEsol": "0", "HSE06": "0", "DD-PBE0": "0"}, "its_mean_energy_of_solution_eV": {"from_its_crystal": {"r²SCAN": 4.25, "r²SCAN+rVV10": 4.26, "PBEsol": 4.03}, "from_the_free_atom": {"r²SCAN": -3.67, "r²SCAN+rVV10": -4.1, "PBEsol": -5.12, "HSE06": -3.25, "DD-PBE0": -2.8}}, "references'_moments_μB": {"the_free_atom": 6.0}, "mean_charge_levels_over_the_valence_edge_eV": {"r²SCAN": {"+3/+2": -1.13, "+2/+1": -0.01, "+1/0": 0.58}, "r²SCAN+rVV10": {"+3/+2": -1.14, "+2/+1": -0.01, "+1/0": 0.58}, "PBEsol": {"+3/+2": -0.94, "+2/+1": -0.08, "+1/0": 0.05}, "HSE06": {"+3/+2": -0.7, "+2/+1": 0.43, "+1/0": 0.97}, "DD-PBE0": {"+3/+2": 0.13, "+2/+1": 1.41, "+1/0": 2.02}}, "methods_agree_on": {"the_stablest_charge": true, "the_sign_from_its_crystal": true, "the_sign_from_the_free_atom": true}, "by_charge": {"0": {"mean_from_its_crystal_eV": {"r²SCAN": 4.25, "r²SCAN+rVV10": 4.26, "PBEsol": 4.03}, "mean_from_the_free_atom_eV": {"r²SCAN": -3.67, "r²SCAN+rVV10": -4.1, "PBEsol": -5.12, "HSE06": -3.25, "DD-PBE0": -2.8}, "r²SCAN_lowest_sites": {"cell 1": {"from_its_crystal_eV": 4.84, "film's_bonds_changed": {"broken": {"Si–Si": 1, "Si–O": 2}, "made": {"Si–O": 1}}, "neighbours_Å": "O 1.90, Si 2.25, Si 2.32, Si 2.33, Si 2.40", "cell's_moment_μB": 0, "highest_filled_level": {"over_the_film's_valence_edge_eV": 0.67, "share_on_the_guest": 0.35}, "lowest_empty_level": {"over_the_film's_valence_edge_eV": 2.95, "share_on_the_guest": 0.16}, "atoms_within_3.6_Å_of_the_guest_xyz": "O -0.44 -1.24 -1.37; Si 2.25 -0.04 0.07; Si 0.75 -0.67 2.09; Si 0.43 2.24 0.46; Si -1.55 0.80 1.64; O -2.72 0.13 0.67; Si 0.45 -2.40 -2.11; O -1.47 0.01 3.07; O 1.10 2.76 1.86; O 1.33 0.36 3.25"}, "cell 2": {"from_its_crystal_eV": 3.67, "film's_bonds_changed": {"broken": {"Si–Si": 2}}, "neighbours_Å": "Si 2.26, O 2.28, Si 2.31, Si 2.32, Si 2.60", "cell's_moment_μB": 0, "highest_filled_level": {"over_the_film's_valence_edge_eV": 0.5, "share_on_the_guest": 0.49}, "lowest_empty_level": {"over_the_film's_valence_edge_eV": 2.55, "share_on_the_guest": 0.31}, "atoms_within_3.6_Å_of_the_guest_xyz": "Si 0.33 -2.00 -0.99; O 2.07 0.90 0.37; Si -1.15 0.42 -1.95; Si -0.20 -1.40 1.83; Si -2.56 -0.32 0.28; Si 1.98 -0.06 1.76; O -1.04 3.00 0.22; O -0.57 2.09 2.59; O -1.73 1.95 -2.20; O -0.78 -3.15 -1.16; O 1.61 -2.71 -1.71"}}}, "+1": {"mean_from_its_crystal_eV": {"r²SCAN": 5.3, "r²SCAN+rVV10": 5.27, "PBEsol": 5.4}, "mean_from_the_free_atom_eV": {"r²SCAN": -2.62, "r²SCAN+rVV10": -3.08, "PBEsol": -3.75, "HSE06": -2.21, "DD-PBE0": -1.9}, "r²SCAN_lowest_sites": {"cell 1": {"from_its_crystal_eV": 5.74, "charge_correction_in_that_eV": 0.36, "film's_bonds_changed": {"broken": {"Si–O": 1}, "made": {"Si–O": 1}}, "neighbours_Å": "O 1.91, O 2.26, Si 2.43, Si 2.43, O 2.59", "cell's_moment_μB": 3.0, "guest's_Hirshfeld_moment_μB": 2.3, "highest_filled_level": {"over_the_film's_valence_edge_eV": 0.31, "share_on_the_guest": 0.66}, "lowest_empty_level": {"over_the_film's_valence_edge_eV": 1.68, "share_on_the_guest": 0.54}, "atoms_within_3.6_Å_of_the_guest_xyz": "O 0.10 -1.83 0.53; O -0.65 2.16 -0.05; Si 0.79 0.60 -2.22; Si -1.21 -0.98 -1.86; O 1.52 0.09 2.09; O -0.10 2.04 2.49; O 0.30 2.12 -2.57; O 2.91 -1.55 0.59; O -0.34 -0.29 -3.32; Si -0.77 2.86 -1.59; Si -0.41 3.11 1.33; Si -0.26 -3.16 1.34"}, "cell 2": {"from_its_crystal_eV": 4.86, "charge_correction_in_that_eV": 0.33, "film's_bonds_changed": {"broken": {"Si–Si": 1}}, "neighbours_Å": "Si 2.27, Si 2.35, O 2.39, Si 2.46, O 2.52, Si 2.52", "cell's_moment_μB": 1.0, "guest's_Hirshfeld_moment_μB": 0.66, "highest_filled_level": {"over_the_film's_valence_edge_eV": -0.73, "share_on_the_guest": 0.41}, "lowest_empty_level": {"over_the_film's_valence_edge_eV": 0.39, "share_on_the_guest": 0.46}, "atoms_within_3.6_Å_of_the_guest_xyz": "Si -0.88 0.09 -2.09; Si 0.51 -2.08 -0.97; O 2.29 0.57 0.36; Si 0.36 -1.60 1.83; O -0.61 2.44 0.09; Si -2.43 -0.62 0.31; O -0.24 1.67 2.45; Si 2.39 -0.31 1.80; O -1.38 1.64 -2.38; Si -1.66 2.73 -1.18; O -2.80 -0.80 1.92; Si -0.38 3.07 1.64; O 1.95 -2.60 -1.44; O -0.49 -3.29 -1.28"}}}, "+2": {"mean_from_its_crystal_eV": {"r²SCAN": 6.93, "r²SCAN+rVV10": 6.88, "PBEsol": 6.89}, "mean_from_the_free_atom_eV": {"r²SCAN": -1.0, "r²SCAN+rVV10": -1.47, "PBEsol": -2.25, "HSE06": -0.63, "DD-PBE0": -0.39}, "r²SCAN_lowest_sites": {"cell 1": {"from_its_crystal_eV": 6.77, "charge_correction_in_that_eV": 1.32, "film's_bonds_changed": {"broken": {"Si–Si": 3, "Si–O": 1}, "made": {"Si–O": 3}}, "neighbours_Å": "O 2.12, Si 2.41, Si 2.41, Si 2.48, Si 2.50", "cell's_moment_μB": 2.0, "guest's_Hirshfeld_moment_μB": 1.41, "highest_filled_level": {"over_the_film's_valence_edge_eV": -1.32, "share_on_the_guest": 0.44}, "lowest_empty_level": {"over_the_film's_valence_edge_eV": 0.03, "share_on_the_guest": 0.53}, "atoms_within_3.6_Å_of_the_guest_xyz": "O 1.11 0.90 1.57; Si -1.20 1.71 -1.20; Si -2.04 -1.01 -0.80; Si 1.10 -1.78 -1.34; Si -0.37 -1.87 1.61; O 0.31 2.12 -1.64; Si 0.31 -0.03 2.78; O 2.32 -0.91 -1.98; O -1.94 2.71 -0.13; O 1.84 -2.90 -0.38; O -0.87 0.95 3.31"}, "cell 2": {"from_its_crystal_eV": 7.09, "charge_correction_in_that_eV": 1.33, "film's_bonds_changed": {"broken": {"Si–Si": 1}}, "neighbours_Å": "O 2.28, Si 2.31, Si 2.38, Si 2.45, O 2.55, Si 2.74", "cell's_moment_μB": 2.0, "guest's_Hirshfeld_moment_μB": 1.39, "lowest_empty_level": {"over_the_film's_valence_edge_eV": -0.67, "share_on_the_guest": 0.47}, "atoms_within_3.6_Å_of_the_guest_xyz": "O 2.20 0.53 0.24; Si -0.99 0.08 -2.09; Si 0.45 -2.12 -0.97; Si 0.39 -1.61 1.81; O -0.69 2.45 0.04; Si -2.67 -0.61 0.08; O -0.32 1.64 2.36; Si 2.39 -0.30 1.72; O -1.45 1.62 -2.39; O -2.73 -0.65 1.72; Si -1.73 2.76 -1.23; Si -0.45 3.08 1.59; O 1.87 -2.56 -1.53; Si -1.69 -1.00 2.93; O -0.59 -3.29 -1.23"}}}, "+3": {"mean_from_its_crystal_eV": {"r²SCAN": 9.68, "r²SCAN+rVV10": 9.62, "PBEsol": 9.25}, "mean_from_the_free_atom_eV": {"r²SCAN": 1.75, "r²SCAN+rVV10": 1.27, "PBEsol": 0.11, "HSE06": 2.08, "DD-PBE0": 2.4}, "r²SCAN_lowest_sites": {"cell 1": {"from_its_crystal_eV": 9.67, "charge_correction_in_that_eV": 2.94, "film's_bonds_changed": {"broken": {"Si–Si": 3, "Si–O": 1}, "made": {"Si–O": 3}}, "neighbours_Å": "O 2.13, Si 2.37, Si 2.45, Si 2.47, Si 2.52, O 2.62", "cell's_moment_μB": 1.0, "guest's_Hirshfeld_moment_μB": 0.76, "lowest_empty_level": {"over_the_film's_valence_edge_eV": -1.26, "share_on_the_guest": 0.55}, "atoms_within_3.6_Å_of_the_guest_xyz": "O 1.11 1.19 1.37; Si -0.41 -1.91 1.34; Si -1.20 1.79 -1.17; Si -2.10 -0.94 -0.88; Si 1.12 -1.78 -1.39; Si 0.26 0.29 2.52; O 0.34 2.01 -1.65; O 2.29 -0.84 -1.99; O -1.93 2.83 -0.15; O 1.87 -2.93 -0.47; O -0.91 1.13 3.20"}, "cell 2": {"from_its_crystal_eV": 9.68, "charge_correction_in_that_eV": 2.35, "film's_bonds_changed": "none", "neighbours_Å": "O 2.31, Si 2.32, Si 2.35, O 2.39, Si 2.42, O 2.47, Si 2.54, Si 2.56", "cell's_moment_μB": 1.0, "highest_filled_level": {"over_the_film's_valence_edge_eV": -2.17, "share_on_the_guest": 0.53}, "atoms_within_3.6_Å_of_the_guest_xyz": "O 0.30 -1.83 1.38; Si 1.96 0.72 1.01; Si 1.67 -0.65 -1.51; O -1.82 -1.55 0.14; Si 0.08 1.66 -1.76; O -1.88 1.13 1.14; Si -2.04 1.42 -0.50; Si -0.57 1.19 2.19; Si -0.82 -2.81 0.60; O 2.48 -0.50 1.99; Si -2.67 -1.29 -1.29; O -2.98 0.30 -1.25; O 1.14 -1.72 -2.61; O -1.57 -1.72 -2.40; Si 1.81 -1.97 2.09; O -0.16 -3.31 -0.80; Si -0.20 -2.59 -2.28; O -0.91 0.23 3.44; O -0.36 1.31 -3.31"}}}}, "doubts": ["Some of these results are doubtful; see the notes after them."], "notes_on_the_results": {"doubts": ["No lower charge than the stablest was tried.", "At charge +2 in cell 1, the film ends 0.16 eV lower in r²SCAN once the guest is taken out again, and that gain isn't counted.", "At charge +3 in cell 1, the film ends 0.16 eV lower in r²SCAN once the guest is taken out again, and that gain isn't counted.", "At charge +3 in cell 2, in r²SCAN, r²SCAN+rVV10, PBEsol, HSE06 and DD-PBE0, a hole lies in the film, or in a new bond between its anions."]}, "run_times": ["the guest's starting places, by geometry alone, 2 runs: 8 to 38 s each on 4 vCPUs (AMD EPYC 9755, Intel Xeon).", "relaxations with a learned potential, and not DFT, 16 runs (111 atoms): 6 to 22 s each on one shared H100.", "relaxations at each charge, in r²SCAN at the searches' cutoff, in our DFT code, 2 runs (111 atoms): 257 to 273 s each on one H100.", "single points in r²SCAN, then r²SCAN+rVV10, then PBEsol, with the search for lower states, in our DFT code, 10 runs (110 to 111 atoms): 56 to 442 s each on 8 vCPUs (AMD EPYC, AMD EPYC 9755).", "single points in HSE06, then DD-PBE0, with the search for lower states, in our DFT code, 2 runs (110 atoms): 13 to 14 s each on one H200.", "relaxations at each charge, in r²SCAN at the searches' cutoff, in our DFT code, 2 runs (111 atoms): 1,393 to 1,981 s each on 4 vCPUs (AMD EPYC 9755).", "single points in HSE06, then DD-PBE0, with the search for lower states, in our DFT code, 8 runs (111 atoms): 25 to 42 s each on one H100.", "relaxations of the film with the guest taken out, in r²SCAN at the searches' cutoff, in our DFT code, 2 runs (110 atoms): 370 to 465 s each on 4 vCPUs (AMD EPYC 9755).", "single points in r²SCAN, with the search for lower states, in our DFT code (110 atoms): 88 s on 8 vCPUs (AMD EPYC 9755).", "the free atom in r²SCAN, in our DFT code (1 atoms): 44 s on 8 vCPUs (AMD EPYC).", "the free atom in r²SCAN+rVV10, in our DFT code (1 atoms): 45 s on 8 vCPUs (AMD EPYC).", "the free atom in PBEsol, in our DFT code (1 atoms): 18 s on 8 vCPUs (AMD EPYC).", "the free atom in HSE06, in our DFT code (1 atoms): 46 s on 8 vCPUs (AMD EPYC).", "the free atom in DD-PBE0, in our DFT code (1 atoms): 83 s on 8 vCPUs (AMD EPYC 9755).", "the guest's own crystal, relaxed in r²SCAN, in our DFT code (1 atoms): 10 s on 8 vCPUs (AMD EPYC).", "the guest's own crystal, relaxed in r²SCAN+rVV10, in our DFT code (1 atoms): 9 s on 8 vCPUs (AMD EPYC).", "the guest's own crystal, relaxed in PBEsol, in our DFT code (1 atoms): 8 s on 8 vCPUs (AMD EPYC)."]}